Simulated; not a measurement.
{"formula": "BaCa5", "space_group": "P-62m", "property": "magnetic ground state among collinear orders", "method": {"name": "r²SCAN", "program": "dft", "known_error": "On metals with no moment on V to Ni or in an f shell in our tests, it told rightly whether a magnet has a net moment or is an antiferromagnet in 4 of 7, gave moments to 7 of 18 that have no magnetic order, and made weak magnets' moments several times too large. Its competing phases and elements may have used any of our builds. Put on one zero, their energies agreed within 0.13 meV per atom in nine of ten, but about one magnetic run in fifty ended in another state."}, "notes": ["The moments are spins alone, and a site's is that within a sphere whose radius is about 0.4 of its atom's shortest bond.", "A label such as Ca1 counts that element's sites, in the structure's order."], "caution": "Some of these results are doubtful; see the notes after them.", "values": {"magnetic_order": "ferromagnetic", "kind_of_order_is_decided_in_this_method": false, "net_moment_μB_per_formula_unit": 0.13, "magnetisation_T": 0.005, "site_moments_μB": {"Ca1": 0.07, "Ca2": 0.04}, "spin_polarisation_at_fermi_level_percent": -28, "list_of_orders": [{"order": "parallel spins with another filling of the orbitals", "energy_meV_per_magnetic_atom": -24}, {"order": "parallel spins", "energy_meV_per_magnetic_atom": 0}, {"order": "no moments", "energy_meV_per_magnetic_atom": 13.1}]}, "structure": {"cell": {"a": 7.021, "c": 6.543}, "sites": [["Ba", "1a", 0, 0, 0], ["Ca", "2c", "1/3", "2/3", 0], ["Ca", "3g", 0.3476, 0, 0.5]], "relaxed_in": "r²SCAN", "starting_structure": "a calculated one from the Alexandria database"}, "ground_state": {"method": "r²SCAN", "program": "dft", "energy_above_hull_meV_per_atom": 0}, "notes_on_the_results": {"notes": ["By their coarse meshes of k-points, the list's energies can be several meV off.", "The polarisation is averaged over about 0.1 eV, and is negative since it favours the minority spin.", "The magnetic order is undecided, since a rougher run with opposed spins, which are slight within the atomic spheres, ended near or below parallel spins and wasn't followed up. The values are for the lowest of the other states. DFT often gives a metal weak moments that the real one lacks, so this one's may not be real.", "This is the lowest state, but for one that is told of below, found from seven collinear starts. The list's distances and energies, per Ca, are from rougher runs with fewer k-points, on the structure relaxed from parallel spins. With the two compared states relaxed and with the full k-points, the best other state lies 36 meV per Ca higher. One rougher run, whose opposed spins are slight within the atomic spheres, ended 24 meV per Ca below parallel spins, and isn't counted among the other states. So parallel spins may lead by less or not at all."]}}